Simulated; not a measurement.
{"formula": "RbPb2Co2F11", "space_group": "Imm2", "property": "electric field gradients and quadrupole couplings", "method": {"name": "r²SCAN+U (U = 2.3 eV on Co)", "program": "dft", "known_error": "In our tests on 74 crystals, none a known magnet or with a U, 83 quadrupole couplings lay typically 10% from the measured ones, but small ones can be far off, and in four salts with nearly degenerate d orbitals Fe's Mössbauer splittings were mostly 1.6 to 3 times too large."}, "notes": ["The gradients are for atoms at rest. Vzz is the tensor's principal value of largest size. A coupling is the size of eQVzz/h, for the isotope's tabulated quadrupole moment Q (Stone, IAEA, INDC(NDS)-0833, 2021). A site's number counts its element's sites in the structure's order.", "Spin–orbit coupling is left out, which can move the gradients at and beside Pb. In our tests it moved some heavy elements' by next to nothing, and Bi's in Bi₂Se₃ by over half.", "We haven't compared a gradient at Pb with measurement, so the known error doesn't cover it.", "The gradients are those of the magnetic state, whose order, uneven filling of the orbitals or slight distortion can give a site a gradient or an asymmetry that the structure's symmetry forbids. Where it makes a site's atoms differ, the largest is given. An NQR line leaves out the hyperfine field of that order, which would split it.", "The remaining notes are on the crystal's structure and ground state.", "In our tests on five chlorides and bromides, the gap in r²SCAN with a U was up to 1.5 eV too narrow. We have tested no fluoride, whose gap may be several eV too narrow.", "r²SCAN+U can choose the wrong magnetic order, or give one to a crystal that really has none.", "With a U, an order of the d orbitals can distort a crystal far more than it really does."], "caution": "The crystal's structure or ground state is in some doubt; see the notes after the results.", "values": {"sites": {"Rb": {"Vzz_1e21_V_per_m2": -3.96, "asymmetry": 0.07, "isotope": "87Rb", "quadrupole_coupling_size_MHz": 12.8, "highest_NQR_line_MHz": 6.4}, "Pb": {"Vzz_1e21_V_per_m2": -5.17, "asymmetry": 0.72}, "Co": {"Vzz_1e21_V_per_m2": 22.5, "asymmetry": 0.18, "Vzz_axis": "along c", "isotope": "59Co", "quadrupole_coupling_size_MHz": 228, "highest_NQR_line_MHz": 48.7}, "F1": {"Vzz_1e21_V_per_m2": 13.5, "asymmetry": 0.39}, "F2": {"Vzz_1e21_V_per_m2": 3.85, "asymmetry": 0.75}, "F3": {"Vzz_1e21_V_per_m2": 5.74, "asymmetry": 0.53}, "F4": {"Vzz_1e21_V_per_m2": 5.65, "asymmetry": 0.44}}}, "structure": {"cell": {"a": 5.674, "b": 15.365, "c": 5.814}, "sites": [["Rb", "2a", 0, 0, 0], ["Pb", "4d", 0, 0.2526, 0.4532], ["Co", "4d", 0, 0.3762, 0.9963], ["F", "2b", 0, 0.5, 0.9777], ["F", "4d", 0, 0.2494, 0.0205], ["F", "8e", 0.2282, 0.3693, 0.2358], ["F", "8e", 0.2336, 0.3634, 0.7662]], "relaxed_in": "r²SCAN+U (U = 2.3 eV on Co)", "starting_structure": "a calculated one, made by putting other elements into a structure from the Materials Project or the Crystallography Open Database and relaxing it with the learned potential PET-OMat"}, "ground_state": {"method": "r²SCAN+U", "program": "dft", "energy_above_hull_meV_per_atom": 42, "magnetic_order": "antiferromagnetic"}, "notes_on_the_results": {"notes": ["By Löwdin's projections, Co's d orbitals hold 6.72 electrons, and dxy + dx²−y² − (dxz + dyz)/2 − dz² is +0.78, with z along the axis of Vzz. These counts move charge from anions to cations, so they compare only between sites with like neighbours, and to about 0.03 electron. A positive imbalance makes Vzz more positive, but uneven p orbitals, which aren't counted, often outweigh it.", "The remaining notes are on the crystal's structure and ground state.", "The crystal's relaxation began in space group I4/mmm with 16 atoms in the primitive cell, and didn't keep that symmetry.", "By learned potentials' estimate, a mixture with Pb₅Co₃F₁₉ (structure by analogy, space group Cc), which is large and not calculated here, lies about 14 meV per atom below the lowest calculated mixture of competing phases, and the energy above the hull is measured from there. Such an estimate is often off by about 15 meV per atom. The estimate rests on a structure that a learned potential relaxed, and DFT didn't.", "The electrons with a U may settle in several states, and this is the lowest that a search found in this cell."]}, "run_times": {"this_property": ["r²SCAN+U single point with electric field gradients (16 atoms, 147 k-points, spin-polarised): 35 s on 16 vCPUs (AMD EPYC).", "r²SCAN+U single point (16 atoms, 147 k-points, spin-polarised): 26 s on 16 vCPUs (AMD EPYC).", "Together these used 16 vCPU-minutes."]}}